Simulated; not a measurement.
{"formula": "HfTi3Nb", "space_group": "P-1", "property": "magnetic ground state among collinear orders", "method": {"name": "r²SCAN", "program": "dft", "known_error": "On metals with no moment on V to Ni or in an f shell in our tests, it told rightly whether a magnet has a net moment or is an antiferromagnet in 4 of 7, gave moments to 7 of 18 that have no magnetic order, and made weak magnets' moments several times too large. Its competing phases and elements may have used any of our builds. Put on one zero, their energies agreed within 0.13 meV per atom in nine of ten, but about one magnetic run in fifty ended in another state."}, "notes": ["The values leave out spin–orbit coupling."], "structure": {"cell": {"a": 2.932, "b": 5.644, "c": 11.656, "alpha": 81.25, "beta": 84.94, "gamma": 75.94}, "sites": [["Hf", "2i", 0.0674, 0.0225, 0.3041], ["Ti", "2i", 0.1949, 0.1516, 0.9104], ["Ti", "2i", 0.2254, 0.449, 0.7018], ["Ti", "2i", 0.3584, 0.2736, 0.4901], ["Nb", "2i", 0.4105, 0.359, 0.0992]], "relaxed_in": "r²SCAN", "starting_structure": "a calculated one from the Alexandria database"}, "values": {"magnetic_order": "none", "kind_of_order_is_decided_in_this_method": true, "net_moment_μB_per_formula_unit": 0.0}, "ground_state": {"method": "r²SCAN", "program": "dft", "energy_above_hull_meV_per_atom": 81}, "notes_on_the_results": {"notes": ["No lower state came from starting with parallel or opposed spins."]}}